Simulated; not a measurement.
{"material": "K on Ga₂AsSb(110)", "family": "semiconductors under one contact", "design": {"semiconductor": "Ga2AsSb", "face": "(110)", "contact": "K"}, "name": "K on Ga₂AsSb(110)", "semiconductor": "Ga2AsSb", "semiconductor_face": "(110)", "contact": "K", "contact_structure": "bcc", "contact_space_group": "Im-3m", "spin": "none, so any magnetic order is left out", "terminating_element": null, "segregated_element": null, "method": "Periodic cells of alternating semiconductor and contact, each with two interfaces and its own orientation of the contact, which takes the strain. The learned potential PET-MAD chose each cell's endings and arrangement. Our DFT code then relaxed all but the semiconductor's middle in r²SCAN (PAW, 480 eV). A barrier joins r²SCAN's Fermi level to the bulk's HSE06 band edges through the electrostatic potential in that middle, with spin–orbit coupling in the valence edge. It and the interface energy are means of the cell's two interfaces. The interface energy is against the bulk semiconductor and the strained contact, whose strain energy is the learned potential's, at the chemical potentials given, which are in the middle of any range that is left free, and against the pure element for any added atoms. That with no reservoir has each cell at the potentials that favour it least, of those that the two crystals allow with the difference between the two mixed elements held as given. A relaxation has settled once its forces are under 0.12 eV/Å and the next step promises under 0.03 eV, or once they are under 0.35 eV/Å and two steps have gained under 0.03 eV.", "check_against_measurements": {"summary": "The calculated electron barriers were compared with 84 published values, for cleanly laid metals and a few silicides on 16 semiconductors, and their difference between two semiconductors under one contact was 0.42 eV off (root mean square), or 0.38 eV without two partly finished cases. Diamond, SiC, GaN and ZnO were then set aside, as their barriers had been 0.6 to 1.2 eV off in separate checks of changing the contact, and on the other eleven it was 0.30 eV off, against 0.58 eV for predicting none, with barriers that were 0.16 eV too low on average, and nearly 0.4 eV on ZnS, ZnTe and CdTe. The difference between two contacts on one III–V crystal was worse than predicting none, and so was that between two nitrides or other such compounds on Si or Ge. On Ge, counting a later comparison, six of the seven contacts that were calculated under 0.35 eV measure 0.49 to 0.60. The ordered alloys, InAs, GaSb, AlSb, AlP, BP, BAs, BeTe, CdSe, the polar faces of CdS, compound contacts on any of these but Si and Ge, hole barriers, interface energies and the effect of changing the face are unchecked.", "properties": {"electron barrier": {"bar": "missed, with an error in a change of 0.42 eV, against a bar of 0.40 and 1.50 for predicting no change, once two partly finished cases are counted", "least_change_taken_as_resolved": "0.45 eV"}}, "failed": {"a barrier's change between two contacts on one III–V crystal": "an error in a change of 0.22 eV, against a bar of 0.40 and 0.17 for predicting no change", "a barrier's change between two nitrides or other such compounds on Si or Ge": "an error in a change of 0.36 eV, against a bar of 0.40 and 0.26 for predicting no change"}}, "notes": ["arsenic's chemical potential is against its layers as r²SCAN relaxed them, which lie much further apart than in grey arsenic", "every interface is clean and at 0 K; the search lets the outer 3 to 4 Å of each crystal mix, which for a reactive metal can take up most or all of the contact, as that may be only 11 Å thick", "the search is short and can miss the lowest arrangement, and the barriers have no image lowering or band bending", "the k-mesh is shifted to leave out the zone's centre, so states at a band's very edge aren't sampled; a negative barrier means that the Fermi level lies in the band, and its size is rough", "VASP supplied the band edges' small steps from the k-mesh to the true extrema, and the spin–orbit shift", "the two mixed elements' chemical potentials differ as the energies of formation of GaAs and GaSb do, or as nearly as the contact allows", "Ga₂AsSb is an ordered crystal, which stands for the alloy with equal parts", "a parent compound's calculated gap is 0.2 to 0.4 eV too narrow, so this crystal's is probably narrower than the real alloy's"], "caution": "Some of these results are doubtful; see the notes after them.", "electron_barrier_eV": 0.03, "hole_barrier_eV": 0.39, "hse06_band_gap_eV": 0.41, "interface_energy_J_per_m2": -0.48, "interface_energy_with_no_reservoir_J_per_m2": -0.45, "values_are": "means over the cells", "cells_without_a_result": 0, "barrier_standard_error_eV": 0.17, "barrier_standard_error_is": "from these cells' scatter", "chemical_potentials_against_the_elements_eV": {"Ga": -0.2, "As": -0.63, "Sb": -0.2, "K": 0.0}, "cells": [{"contact_face": "(110)", "contact_strains_percent": [4.6, -6.5], "area_angstrom2": 98.6, "formula": "As24Ga49K21Sb27", "electron_barrier_eV": 0.19, "hole_barrier_eV": 0.22, "interface_energy_J_per_m2": -0.57, "depth_of_the_deepest_atom_whose_bonding_differs_from_the_bulks_angstrom": 4.0, "k_mesh": [4, 2, 1], "largest_force_eV_per_angstrom": 0.054, "relaxation_settled": true, "thickest_mixed_layer_angstrom": 4.3, "contact_atoms": 21, "contact_atoms_over_3.6_angstrom_from_the_semiconductors": 2, "structure_from_the_learned_potential": {"lattice_angstrom": [[4.176, 5.905, 0.0], [-12.527, 5.905, 0.0], [1.693, -3.625, 37.074]], "species": ["Sb", "Sb", "K", "Ga", "K", "K", "Sb", "K", "Ga", "As", "K", "Ga", "K", "As", "As", "Ga", "As", "Ga", "Ga", "Ga", "Ga", "Ga", "Ga", "Sb", "Ga", "Sb", "Sb", "Sb", "As", "Ga", "As", "Ga", "As", "Ga", "As", "Ga", "Ga", "Sb", "Ga", "Sb", "Ga", "Sb", "Ga", "Sb", "As", "Ga", "As", "Ga", "As", "Ga", "As", "Ga", "Ga", "Sb", "Ga", "Sb", "Ga", "Sb", "Ga", "Sb", "As", "Ga", "As", "Ga", "As", "Ga", "As", "Ga", "Ga", "Sb", "Ga", "Sb", "Ga", "Sb", "Ga", "Sb", "As", "As", "As", "As", "Ga", "Ga", "Ga", "Ga", "Ga", "Ga", "Ga", "Ga", "Sb", "Sb", "Sb", "Sb", "Ga", "Ga", "As", "As", "As", "Ga", "Ga", "K", "As", "K", "Ga", "Ga", "K", "K", "Sb", "K", "Sb", "Sb", "Sb", "K", "K", "K", "K", "K", "K", "K", "K", "K", "K"], "cartesian_positions_angstrom": [[2.464, 6.164, -14.34], [-1.808, 6.72, -13.199], [-9.524, 8.905, -13.068], [0.473, 5.444, -12.797], [-2.594, 3.451, -12.58], [-6.748, 11.077, -12.376], [-6.088, 7.653, -11.888], [-6.416, 4.216, -12.03], [-3.606, 6.655, -11.07], [0.467, 3.698, -11.021], [3.011, 6.828, -10.766], [-8.459, 6.776, -10.828], [-0.304, 7.178, -10.058], [-3.599, 4.609, -9.617], [-8.246, 10.34, -9.448], [-9.986, 8.638, -9.717], [-8.455, 4.686, -9.367], [-6.258, 8.976, -9.475], [-3.197, 8.433, -9.379], [-1.169, 4.048, -9.001], [-4.109, 5.704, -7.368], [-0.06, 5.67, -7.324], [-8.386, 11.658, -7.318], [-2.05, 1.569, -7.489], [-8.394, 5.906, -7.206], [-6.192, 7.349, -7.37], [-10.521, 7.442, -7.395], [-2.111, 7.415, -7.233], [-8.351, 4.429, -5.22], [-6.264, 8.96, -5.22], [-4.176, 4.429, -5.22], [-6.264, 3.055, -5.22], [-8.351, 10.334, -5.22], [2.088, 3.055, -5.22], [0.0, 4.429, -5.22], [-2.088, 3.055, -5.22], [-8.351, 5.803, -3.132], [-6.264, 7.381, -3.132], [-4.176, 5.803, -3.132], [-2.088, 7.381, -3.132], [-8.351, 11.708, -3.132], [-10.439, 7.381, -3.132], [0.0, 5.803, -3.132], [-2.088, 1.476, -3.132], [-8.351, 4.429, -1.044], [-6.264, 8.96, -1.044], [-4.176, 4.429, -1.044], [-6.264, 3.055, -1.044], [-8.351, 10.334, -1.044], [2.088, 3.055, -1.044], [0.0, 4.429, -1.044], [-2.088, 3.055, -1.044], [-8.351, 5.803, 1.044], [-6.264, 7.381, 1.044], [-4.176, 5.803, 1.044], [-2.088, 7.381, 1.044], [-8.351, 11.708, 1.044], [-10.439, 7.381, 1.044], [0.0, 5.803, 1.044], [-2.088, 1.476, 1.044], [-8.351, 4.429, 3.132], [-6.264, 8.96, 3.132], [-4.176, 4.429, 3.132], [-6.264, 3.055, 3.132], [-8.351, 10.334, 3.132], [2.088, 3.055, 3.132], [0.0, 4.429, 3.132], [-2.088, 3.055, 3.132], [-8.351, 5.803, 5.22], [-6.264, 7.381, 5.22], [-4.176, 5.803, 5.22], [-2.088, 7.381, 5.22], [-8.351, 11.708, 5.22], [-10.439, 7.381, 5.22], [0.0, 5.803, 5.22], [-2.088, 1.476, 5.22], [-8.399, 4.322, 7.143], [-4.18, 4.37, 7.257], [-8.303, 10.385, 7.31], [-0.003, 4.464, 7.31], [2.119, 3.128, 7.324], [-2.115, 8.949, 7.303], [-6.319, 8.876, 7.373], [-2.052, 3.007, 7.39], [-8.47, 5.673, 9.128], [-4.216, 5.638, 9.363], [-8.212, 11.785, 9.384], [-0.067, 5.894, 9.363], [-2.236, 7.416, 9.413], [-10.272, 7.567, 9.493], [-6.334, 7.264, 9.515], [-2.039, 1.481, 9.572], [-5.237, 10.338, 11.052], [-8.14, 8.102, 11.383], [-7.741, 10.535, 11.472], [-4.209, 4.385, 11.448], [-0.143, 4.71, 11.492], [-1.838, 8.662, 11.726], [-2.117, 3.203, 11.663], [0.946, 1.774, 12.6], [-7.955, 4.073, 13.018], [-4.706, 7.048, 12.932], [-1.137, 6.461, 12.899], [-8.074, 6.557, 13.481], [2.064, 5.001, 13.754], [-6.758, 9.958, 14.303], [-2.018, 2.455, 14.305], [-5.086, 3.946, 14.554], [-1.728, 5.203, 15.188], [-9.598, 7.194, 15.656], [-6.7, 6.978, 16.029], [-3.877, 5.525, 17.854], [-8.364, 3.908, 16.673], [-8.341, 9.935, 17.622], [0.055, 2.666, 17.072], [0.436, 7.002, 17.238], [-7.104, 6.89, 19.807], [-11.01, 5.804, 21.381], [1.455, 4.338, 21.059], [-2.859, 3.649, 21.904], [-2.506, 8.261, 20.931]]}, "structure_relaxed_in_r2scan": {"lattice_angstrom": [[4.176, 5.905, 0.0], [-12.527, 5.905, 0.0], [1.739, -3.679, 37.075]], "species": ["Sb", "Sb", "K", "Ga", "K", "K", "Sb", "K", "Ga", "As", "K", "Ga", "K", "As", "As", "Ga", "As", "Ga", "Ga", "Ga", "Ga", "Ga", "Ga", "Sb", "Ga", "Sb", "Sb", "Sb", "As", "Ga", "As", "Ga", "As", "Ga", "As", "Ga", "Ga", "Sb", "Ga", "Sb", "Ga", "Sb", "Ga", "Sb", "As", "Ga", "As", "Ga", "As", "Ga", "As", "Ga", "Ga", "Sb", "Ga", "Sb", "Ga", "Sb", "Ga", "Sb", "As", "Ga", "As", "Ga", "As", "Ga", "As", "Ga", "Ga", "Sb", "Ga", "Sb", "Ga", "Sb", "Ga", "Sb", "As", "As", "As", "As", "Ga", "Ga", "Ga", "Ga", "Ga", "Ga", "Ga", "Ga", "Sb", "Sb", "Sb", "Sb", "Ga", "Ga", "As", "As", "As", "Ga", "Ga", "K", "As", "K", "Ga", "Ga", "K", "K", "Sb", "K", "Sb", "Sb", "Sb", "K", "K", "K", "K", "K", "K", "K", "K", "K", "K"], "cartesian_positions_angstrom": [[2.373, 6.157, -14.318], [-1.846, 6.759, -13.135], [-9.763, 8.837, -13.114], [0.414, 5.458, -12.714], [-2.618, 3.482, -12.504], [-6.992, 10.828, -12.543], [-6.098, 7.617, -11.799], [-6.506, 4.202, -12.055], [-3.627, 6.712, -11.01], [0.51, 3.806, -10.93], [3.163, 6.859, -10.779], [-8.67, 6.509, -11.34], [-0.295, 7.259, -10.027], [-3.624, 4.626, -9.597], [-8.244, 10.314, -9.414], [-9.77, 8.419, -9.811], [-8.442, 4.741, -9.366], [-6.204, 9.041, -9.485], [-3.196, 8.501, -9.329], [-1.205, 4.085, -9.021], [-4.145, 5.73, -7.348], [-0.043, 5.657, -7.337], [-8.354, 11.653, -7.323], [-2.04, 1.558, -7.499], [-8.395, 5.914, -7.201], [-6.208, 7.384, -7.385], [-10.512, 7.461, -7.404], [-2.1, 7.392, -7.22], [-8.351, 4.429, -5.22], [-6.264, 8.96, -5.22], [-4.176, 4.429, -5.22], [-6.264, 3.055, -5.22], [-8.351, 10.334, -5.22], [2.088, 3.055, -5.22], [0.0, 4.429, -5.22], [-2.088, 3.055, -5.22], [-8.351, 5.803, -3.132], [-6.264, 7.381, -3.132], [-4.176, 5.803, -3.132], [-2.088, 7.381, -3.132], [-8.351, 11.708, -3.132], [-10.439, 7.381, -3.132], [0.0, 5.803, -3.132], [-2.088, 1.476, -3.132], [-8.351, 4.429, -1.044], [-6.264, 8.96, -1.044], [-4.176, 4.429, -1.044], [-6.264, 3.055, -1.044], [-8.351, 10.334, -1.044], [2.088, 3.055, -1.044], [0.0, 4.429, -1.044], [-2.088, 3.055, -1.044], [-8.351, 5.803, 1.044], [-6.264, 7.381, 1.044], [-4.176, 5.803, 1.044], [-2.088, 7.381, 1.044], [-8.351, 11.708, 1.044], [-10.439, 7.381, 1.044], [0.0, 5.803, 1.044], [-2.088, 1.476, 1.044], [-8.351, 4.429, 3.132], [-6.264, 8.96, 3.132], [-4.176, 4.429, 3.132], [-6.264, 3.055, 3.132], [-8.351, 10.334, 3.132], [2.088, 3.055, 3.132], [0.0, 4.429, 3.132], [-2.088, 3.055, 3.132], [-8.351, 5.803, 5.22], [-6.264, 7.381, 5.22], [-4.176, 5.803, 5.22], [-2.088, 7.381, 5.22], [-8.351, 11.708, 5.22], [-10.439, 7.381, 5.22], [0.0, 5.803, 5.22], [-2.088, 1.476, 5.22], [-8.411, 4.289, 7.112], [-4.176, 4.37, 7.254], [-8.299, 10.391, 7.307], [-0.001, 4.472, 7.318], [2.119, 3.142, 7.315], [-2.113, 8.949, 7.295], [-6.333, 8.863, 7.365], [-2.049, 3.006, 7.394], [-8.457, 5.64, 9.086], [-4.207, 5.632, 9.358], [-8.212, 11.79, 9.378], [-0.073, 5.902, 9.364], [-2.249, 7.422, 9.405], [-10.228, 7.552, 9.474], [-6.349, 7.214, 9.474], [-2.036, 1.48, 9.584], [-5.215, 10.37, 11.053], [-8.096, 8.102, 11.344], [-7.72, 10.54, 11.444], [-4.202, 4.376, 11.44], [-0.146, 4.714, 11.49], [-1.846, 8.685, 11.71], [-2.105, 3.219, 11.668], [0.954, 1.789, 12.586], [-7.944, 4.064, 13.034], [-4.714, 7.063, 12.845], [-1.136, 6.488, 12.881], [-8.054, 6.573, 13.446], [2.097, 5.05, 13.689], [-6.77, 9.953, 14.283], [-2.009, 2.474, 14.342], [-5.06, 3.944, 14.533], [-1.716, 5.232, 15.17], [-9.548, 7.187, 15.649], [-6.66, 6.967, 15.978], [-3.862, 5.578, 17.893], [-8.308, 3.875, 16.605], [-8.238, 10.007, 17.58], [0.106, 2.689, 17.088], [0.478, 6.986, 17.275], [-7.333, 6.943, 19.71], [-11.116, 5.746, 21.483], [1.455, 4.21, 21.093], [-2.843, 3.624, 22.058], [-2.594, 8.29, 21.229]]}}, {"contact_face": "(110)", "contact_strains_percent": [-4.3, -4.3], "area_angstrom2": 74.0, "formula": "As16Ga34K16Sb19", "electron_barrier_eV": -0.14, "hole_barrier_eV": 0.55, "interface_energy_J_per_m2": -0.39, "rough_electron_barriers_at_the_semiconductors_upper_and_lower_faces_from_the_field_in_its_middle_eV": [0.05, -0.33], "k_mesh": [4, 4, 1], "largest_force_eV_per_angstrom": 0.081, "relaxation_settled": true, "thickest_mixed_layer_angstrom": 3.0, "contact_atoms": 16, "contact_atoms_over_3.6_angstrom_from_the_semiconductors": 1, "structure_from_the_learned_potential": {"lattice_angstrom": [[4.176, 5.905, 0.0], [-8.351, 5.905, 0.0], [-1.175, -2.063, 36.124]], "species": ["Sb", "Sb", "Sb", "Ga", "K", "K", "K", "Ga", "As", "As", "As", "Ga", "Ga", "Ga", "Ga", "Ga", "Ga", "Sb", "Sb", "Sb", "As", "Ga", "As", "Ga", "As", "Ga", "Ga", "Sb", "Ga", "Sb", "Ga", "Sb", "As", "Ga", "As", "Ga", "As", "Ga", "Ga", "Sb", "Ga", "Sb", "Ga", "Sb", "As", "Ga", "As", "Ga", "As", "Ga", "Ga", "Sb", "Ga", "Sb", "Ga", "Sb", "As", "As", "As", "Ga", "Ga", "Ga", "Ga", "Ga", "Ga", "Sb", "Sb", "Sb", "K", "Ga", "Ga", "K", "K", "K", "K", "As", "Sb", "K", "K", "K", "K", "K", "K", "K", "K"], "cartesian_positions_angstrom": [[0.55, 4.734, -13.801], [-4.049, 3.972, -14.034], [-4.995, 6.612, -13.362], [-1.825, 4.889, -12.706], [-3.217, 9.73, -12.606], [0.46, 1.804, -11.508], [0.174, 7.368, -11.302], [-3.261, 6.347, -11.205], [-4.172, 4.555, -9.555], [-4.226, 10.478, -9.49], [0.03, 4.632, -9.475], [-2.824, 8.407, -9.618], [-2.067, 3.544, -8.984], [2.073, 3.475, -8.904], [-4.104, 5.735, -7.337], [-4.157, 11.681, -7.304], [-0.016, 5.817, -7.274], [2.105, 7.393, -7.373], [-2.086, 7.419, -7.32], [-6.224, 7.327, -7.339], [-4.176, 4.429, -5.22], [-2.088, 8.96, -5.22], [-4.176, 10.334, -5.22], [2.088, 3.055, -5.22], [0.0, 4.429, -5.22], [-2.088, 3.055, -5.22], [-4.176, 5.803, -3.132], [-2.088, 7.381, -3.132], [-4.176, 11.708, -3.132], [-6.264, 7.381, -3.132], [0.0, 5.803, -3.132], [2.088, 7.381, -3.132], [-4.176, 4.429, -1.044], [-2.088, 8.96, -1.044], [-4.176, 10.334, -1.044], [2.088, 3.055, -1.044], [0.0, 4.429, -1.044], [-2.088, 3.055, -1.044], [-4.176, 5.803, 1.044], [-2.088, 7.381, 1.044], [-4.176, 11.708, 1.044], [-6.264, 7.381, 1.044], [0.0, 5.803, 1.044], [2.088, 7.381, 1.044], [-4.176, 4.429, 3.132], [-2.088, 8.96, 3.132], [-4.176, 10.334, 3.132], [2.088, 3.055, 3.132], [0.0, 4.429, 3.132], [-2.088, 3.055, 3.132], [-4.176, 5.803, 5.22], [-2.088, 7.381, 5.22], [-4.176, 11.708, 5.22], [-6.264, 7.381, 5.22], [0.0, 5.803, 5.22], [2.088, 7.381, 5.22], [-4.145, 10.299, 7.269], [-0.005, 4.433, 7.262], [-4.196, 4.435, 7.292], [2.059, 3.056, 7.316], [-2.108, 3.054, 7.361], [-2.009, 8.819, 7.437], [-0.135, 0.571, 8.546], [0.158, 5.644, 9.382], [-4.287, 5.609, 9.462], [-6.336, 7.509, 9.608], [2.011, 7.606, 9.717], [-2.006, 7.293, 9.745], [-4.089, 9.977, 10.592], [-0.841, 9.616, 11.037], [0.912, 3.832, 11.027], [-2.104, 4.443, 12.222], [0.3, 6.925, 12.637], [-4.473, 7.416, 12.717], [0.152, 0.832, 12.713], [1.409, 3.923, 13.346], [-1.553, 9.896, 13.575], [-0.451, 7.663, 16.437], [-4.701, 5.868, 16.429], [-4.683, 10.318, 15.781], [-0.265, 3.278, 16.315], [-2.968, 9.1, 19.62], [-6.966, 7.119, 20.166], [1.419, 5.875, 20.863], [-2.929, 4.771, 20.674]]}, "structure_relaxed_in_r2scan": {"lattice_angstrom": [[4.176, 5.905, 0.0], [-8.351, 5.905, 0.0], [-1.31, -1.978, 36.279]], "species": ["Sb", "Sb", "Sb", "Ga", "K", "K", "K", "Ga", "As", "As", "As", "Ga", "Ga", "Ga", "Ga", "Ga", "Ga", "Sb", "Sb", "Sb", "As", "Ga", "As", "Ga", "As", "Ga", "Ga", "Sb", "Ga", "Sb", "Ga", "Sb", "As", "Ga", "As", "Ga", "As", "Ga", "Ga", "Sb", "Ga", "Sb", "Ga", "Sb", "As", "Ga", "As", "Ga", "As", "Ga", "Ga", "Sb", "Ga", "Sb", "Ga", "Sb", "As", "As", "As", "Ga", "Ga", "Ga", "Ga", "Ga", "Ga", "Sb", "Sb", "Sb", "K", "Ga", "Ga", "K", "K", "K", "K", "As", "Sb", "K", "K", "K", "K", "K", "K", "K", "K"], "cartesian_positions_angstrom": [[0.485, 4.629, -13.776], [-4.102, 3.893, -13.957], [-4.97, 6.566, -13.429], [-1.85, 4.816, -12.687], [-3.287, 9.762, -12.646], [0.738, 1.814, -11.342], [0.196, 7.341, -11.328], [-3.263, 6.316, -11.198], [-4.216, 4.53, -9.546], [-4.218, 10.466, -9.496], [-0.002, 4.666, -9.432], [-2.724, 8.456, -9.667], [-2.095, 3.558, -8.95], [2.066, 3.564, -8.801], [-4.103, 5.732, -7.334], [-4.152, 11.659, -7.316], [-0.026, 5.847, -7.244], [2.115, 7.378, -7.354], [-2.103, 7.424, -7.321], [-6.223, 7.325, -7.335], [-4.176, 4.429, -5.22], [-2.088, 8.96, -5.22], [-4.176, 10.334, -5.22], [2.088, 3.055, -5.22], [0.0, 4.429, -5.22], [-2.088, 3.055, -5.22], [-4.176, 5.803, -3.132], [-2.088, 7.381, -3.132], [-4.176, 11.708, -3.132], [-6.264, 7.381, -3.132], [0.0, 5.803, -3.132], [2.088, 7.381, -3.132], [-4.176, 4.429, -1.044], [-2.088, 8.96, -1.044], [-4.176, 10.334, -1.044], [2.088, 3.055, -1.044], [0.0, 4.429, -1.044], [-2.088, 3.055, -1.044], [-4.176, 5.803, 1.044], [-2.088, 7.381, 1.044], [-4.176, 11.708, 1.044], [-6.264, 7.381, 1.044], [0.0, 5.803, 1.044], [2.088, 7.381, 1.044], [-4.176, 4.429, 3.132], [-2.088, 8.96, 3.132], [-4.176, 10.334, 3.132], [2.088, 3.055, 3.132], [0.0, 4.429, 3.132], [-2.088, 3.055, 3.132], [-4.176, 5.803, 5.22], [-2.088, 7.381, 5.22], [-4.176, 11.708, 5.22], [-6.264, 7.381, 5.22], [0.0, 5.803, 5.22], [2.088, 7.381, 5.22], [-4.113, 10.338, 7.271], [0.036, 4.443, 7.258], [-4.212, 4.446, 7.256], [2.134, 3.084, 7.308], [-2.1, 3.076, 7.401], [-2.047, 8.852, 7.386], [-0.173, 0.925, 8.259], [0.19, 5.745, 9.368], [-4.326, 5.643, 9.449], [-6.288, 7.646, 9.626], [1.914, 7.827, 9.839], [-2.022, 7.27, 9.671], [-3.851, 10.175, 10.43], [-0.556, 9.451, 10.94], [0.989, 3.912, 10.996], [-2.044, 4.487, 12.332], [0.34, 6.927, 12.772], [-4.428, 7.496, 12.604], [0.163, 0.912, 12.654], [1.412, 3.922, 13.34], [-1.468, 9.95, 13.476], [-0.338, 7.881, 16.456], [-4.635, 5.917, 16.336], [-4.45, 10.363, 15.513], [-0.099, 3.43, 16.334], [-3.024, 8.996, 19.663], [-7.228, 7.035, 20.264], [1.245, 5.883, 21.088], [-3.12, 4.699, 20.743]]}}], "notes_on_the_results": {"notes": ["at electron barriers under 0.19 eV the Fermi level is inside r²SCAN's own conduction band, whose electrons may hold the barrier up", "in all of its cells the two crystals have mixed, so the interface isn't abrupt: the barrier there is that of the mixed layer found, and not of the contact's own crystal and face, and the interface energy includes the heat of that reaction, as far as this thin cell and short search let it go", "in cell 1 the thin contact has sheared, changed its structure or lost its order, as most atoms in its middle have left its crystal's sites, and the interface energy includes what that gained"]}, "run_times": ["structure search with the learned potential PET-MAD, 2 runs (85 to 121 atoms): 349 to 528 s each on 16 vCPUs (AMD EPYC).", "r²SCAN relaxation in our DFT code, 2 runs (85 to 121 atoms): 219 to 222 s each on 16 vCPUs (AMD EPYC, Intel Xeon).", "r²SCAN single point in our DFT code (121 atoms): 560 s on 16 vCPUs (AMD EPYC).", "r²SCAN single point in our DFT code (85 atoms): 106 s on 16 vCPUs (AMD EPYC)."]}